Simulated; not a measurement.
{"formula": "CaAgScTe3", "space_group": "C2/m", "property": "band gap", "method": {"name": "HSE06, without phonons or spin–orbit coupling, but for the values that name the coupling", "program": "dft", "known_error": "In our tests on 80 compounds of Cu or Ag, HSE06 missed the measured gap by 0.35 eV on average, and was usually too narrow."}, "notes": ["The change that spin–orbit coupling makes to the gap is from HSE06 made self-consistent with it.", "Coordinates of k are in the reciprocal axes of the conventional cell."], "structure": {"cell": {"a": 18.925, "b": 4.193, "c": 8.724, "beta": 102.19}, "sites": [["Ag", "4i", 0.0408, 0, 0.7135], ["Ca", "4i", 0.3717, 0, 0.9283], ["Sc", "4i", 0.3357, 0, 0.4117], ["Te", "2a", 0, 0, 0], ["Te", "2d", 0, 0.5, 0.5], ["Te", "4i", 0.1748, 0, 0.3601], ["Te", "4i", 0.1883, 0, 0.8333]], "relaxed_in": "r²SCAN+rVV10", "starting_structure": "a calculated one from the Open Quantum Materials Database"}, "values": {"band_gap_eV": 0.71, "gap_type": "indirect", "valence_top_at": "Γ", "conduction_bottom_at": "zone-boundary point k = (1, 0, 0)", "least_direct_gap_eV": 0.89, "least_direct_gap_at": "zone-boundary point k = (1, 0, 0)", "band_gap_with_spin_orbit_eV": 0.57, "least_direct_gap_with_spin_orbit_eV": 0.84}, "ground_state": {"method": "r²SCAN+rVV10", "program": "dft", "energy_above_hull_meV_per_atom": 63, "band_gap_eV": 0.31, "band_gap_with_spin_orbit_eV": 0.2, "magnetic_order": "none"}, "run_times": {"this_property": ["HSE06 single point with band energies, 2 runs (12 atoms): 10 s (15 k-points, bands at 1 k-point) and 29 s (60 k-points, bands at 2 k-points) on 16 vCPUs (AMD EPYC).", "HSE06 single point (12 atoms, 60 k-points): 23 s on 16 vCPUs (AMD EPYC).", "HSE06+SOC single point with band energies (12 atoms, 15 k-points, bands at 1 k-point): 51 s on 32 vCPUs (Intel Xeon).", "Together these used 44 vCPU-minutes."]}}